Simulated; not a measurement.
{"formula": "Ba3Zn2(BO3)3F", "space_group": "Pnma", "property": "effective masses", "method": {"name": "r²SCAN without spin–orbit coupling or phonons, as the bare bands' conductivity masses, averaged over each edge's carriers at 300 K", "program": "The DFT code and BoltzTraP2 26.3.1", "known_error": "We have no test on bands as narrow as its holes', whose masses depend strongly on the functional, and whose real carriers often hop as small polarons, while in our tests the electrons' masses of 12 semiconductors were 8% off HSE06's."}, "notes": ["A carrier's mass is the harmonic mean over directions.", "The distance to the next band is the least at one k-point, among the states within 0.1 eV of the edge.", "A density-of-states mass gives the effective density of states at 300 K, and can lie under the conductivity mass where a band isn't parabolic.", "Values are capped at 50 mₑ. A heavier mass is only rough, and the interpolation's noise can make it far too light.", "Coordinates of k are in the reciprocal axes of the conventional cell.", "The remaining notes are on the crystal's structure and ground state.", "The gap in r²SCAN is typically 20 to 30% too narrow, by our tests."], "caution": "Some of these results are doubtful; see the notes after them.", "structure": {"cell": {"a": 8.126, "b": 17.39, "c": 7.137}, "sites": [["Ba", "4c", 0.1841, 0.25, 0.1371], ["Ba", "8d", 0.039, 0.1215, 0.6537], ["Zn", "8d", 0.0688, 0.5822, 0.909], ["B", "4c", 0.3083, 0.25, 0.5619], ["B", "8d", 0.2507, 0.0392, 0.0977], ["O", "4c", 0.2513, 0.25, 0.742], ["O", "8d", 0.0888, 0.5506, 0.6547], ["O", "8d", 0.1632, 0.0996, 0.0213], ["O", "8d", 0.1638, 0.6828, 0.9625], ["O", "8d", 0.1831, 0.5328, 0.115], ["F", "4c", -0.0054, 0.25, 0.4364]], "relaxed_in": "r²SCAN", "starting_structure": "a calculated one from the Materials Project"}, "values": {"electron_mass_mₑ": 0.53, "electron_masses_by_direction_mₑ": {"along c": 0.45, "along a": 0.57, "along b": 0.59}, "electron_density_of_states_mass_mₑ": 0.52, "effective_density_of_conduction_states_at_300_K_per_cm3": 9.5e+18, "conduction_bottom_at": "Γ", "distance_to_the_next_conduction_band_eV": 0.24, "hole_mass_mₑ": 20, "hole_masses_by_direction_mₑ": {"along b": 13, "along c": 14, "along a": "over 50"}, "hole_density_of_states_mass_mₑ": 15, "effective_density_of_valence_states_at_300_K_per_cm3": 1.4e+21, "valence_top_at": "zone-boundary point k = (0.5, 0, 0)", "distance_to_the_next_valence_band_eV": 0.0}, "ground_state": {"method": "r²SCAN", "program": "dft", "energy_above_hull_meV_per_atom": 10, "magnetic_order": "none"}, "notes_on_the_results": {"notes": ["Holes, whose edge lies at the zone-boundary point k = (0.5, 0, 0): 13.4 mₑ along b, 14.3 along c and 130 along a, with a harmonic mean of 19.7. Their density-of-states mass, with all bands and valleys, is 14.6 mₑ. Two bands meet at the edge.", "A check of the slopes at some points suggests that the interpolation makes the holes about 12% too heavy."]}, "run_times": {"this_property": ["r²SCAN single point with band energies, 7 runs (72 atoms, 12 k-points): from 16 s (bands at 1 k-point) to 5.3 min (bands at 320 k-points) on 16 vCPUs (AMD EPYC), summing to 16 min.", "BoltzTraP2, band interpolation and Boltzmann transport (72 atoms, 12 bands, 193 irreducible k-points): 5 s on 4 vCPUs (AMD EPYC).", "Together these used 4.3 vCPU-hours."]}}